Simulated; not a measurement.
{"formula": "CsCuO", "space_group": "Cmcm", "property": "Seebeck coefficient against doping and temperature", "of": {"carriers": "electrons"}, "method": {"name": "Boltzmann equation at a constant relaxation time, on HSE06's bands with spin–orbit coupling, as our own script fitted them to its levels and r²SCAN's", "program": "The DFT code and BoltzTraP2 26.3.1", "known_error": "In our only tests with gaps over 1 eV in r²SCAN, on three oxides and TiCoSb, whose gaps reach 2.2 eV, it fell short of all 14 measured coefficients, typically by a third."}, "notes": ["BoltzTraP2 interpolated the bands from 294 k-points that symmetry leaves distinct, and misses further points near the edges by about 1 meV.", "Each mass is that of one parabolic band with as many electrons and the same conductivity or Seebeck coefficient.", "The values without an axis are for grains of all orientations side by side.", "While one sign of carrier conducts, the coefficient depends on how the relaxation time changes with energy, and not on its length. The second set of values has scattering in proportion to the density of states, which in doped crystals missed measurements by more, nearly always falling short, and sometimes had the wrong sign.", "The highest power factor is sought among the dopings of 10¹⁷ to 10²¹ per cm³ that give the coefficient the carriers' own sign, and leave the Fermi level within 0.5 eV of the gap.", "Doping only moves the Fermi level in the static crystal's bands, which is crude at 10²¹ per cm³. Phonon drag and polarons are left out, and whether the crystal can be so doped or so heated isn't calculated.", "The remaining notes are on the crystal's structure and ground state.", "r²SCAN+rVV10 puts Cu's and Ag's filled d levels too high, so such a compound's gap is typically 0.8 to 1.5 eV too narrow, and can close."], "values": {"net_doping_per_cm3": [1e+18, 1e+19, 1e+20, 1e+21], "seebeck_coefficient_microvolt_per_K": {"300 K": [-562, -365, -180, -45], "600 K": [-645, -447, -253, -84], "900 K": [-692, -493, -297, -116]}, "seebeck_coefficient_with_scattering_by_density_of_states_microvolt_per_K": {"300 K": [-494, -300, -137, -28], "600 K": [-605, -408, -219, -62], "900 K": [-657, -459, -265, -90]}, "seebeck_coefficient_by_axis_microvolt_per_K": {"a": {"300 K": [-598, -403, -220, -56], "600 K": [-684, -486, -288, -103], "900 K": [-726, -528, -330, -139]}, "b": {"300 K": [-550, -354, -167, -50], "600 K": [-636, -438, -244, -89], "900 K": [-688, -490, -294, -121]}, "c": {"300 K": [-566, -369, -183, -41], "600 K": [-647, -449, -253, -79], "900 K": [-689, -491, -294, -109]}}, "conductivity_over_relaxation_time_1e18_per_ohm_m_s": {"300 K": [0.042, 0.42, 4.0, 33], "600 K": [0.037, 0.37, 3.6, 32], "900 K": [0.035, 0.35, 3.4, 31]}, "conductivity_over_relaxation_time_by_axis_1e18_per_ohm_m_s": {"a": {"300 K": [0.0063, 0.063, 0.66, 9.3], "600 K": [0.0076, 0.076, 0.78, 9.4], "900 K": [0.0084, 0.084, 0.86, 9.5]}, "b": {"300 K": [0.047, 0.47, 4.3, 30], "600 K": [0.038, 0.38, 3.6, 30], "900 K": [0.034, 0.34, 3.3, 30]}, "c": {"300 K": [0.073, 0.73, 7.0, 59], "600 K": [0.066, 0.66, 6.5, 57], "900 K": [0.062, 0.62, 6.1, 54]}}, "fermi_level_above_the_conduction_band_bottom_eV": {"300 K": [-0.1, -0.04, 0.03, 0.2], "600 K": [-0.26, -0.14, -0.02, 0.2], "900 K": [-0.44, -0.26, -0.08, 0.18]}, "conductivity_mass_in_electron_masses": {"300 K": [0.67, 0.67, 0.7, 0.86], "600 K": [0.76, 0.76, 0.77, 0.87], "900 K": [0.81, 0.81, 0.82, 0.9]}, "seebeck_mass_in_electron_masses": {"300 K": [1.7, 1.7, 1.7, 1.5], "600 K": [1.6, 1.6, 1.6, 1.5], "900 K": [1.5, 1.5, 1.5, 1.4]}, "highest_power_factor_over_relaxation_time_1e10_W_per_m_K2_s": {"300 K": 13, "600 K": 29, "900 K": 45}, "doping_at_that_power_factor_per_cm3": {"300 K": 1e+20, "600 K": 3e+20, "900 K": 5e+20}, "seebeck_coefficient_at_that_power_factor_microvolt_per_K": {"300 K": -154, "600 K": -158, "900 K": -160}, "gap_of_these_bands_eV": 2.2}, "structure": {"cell": {"a": 5.958, "b": 10.303, "c": 4.925}, "sites": [["Cs", "4c", 0, 0.317, 0.25], ["Cu", "4a", 0, 0, 0], ["O", "4c", 0, 0.8709, 0.25]], "relaxed_in": "r²SCAN+rVV10", "starting_structure": "a measured one from the Crystallography Open Database"}, "ground_state": {"method": "r²SCAN+rVV10", "program": "dft", "energy_above_hull_meV_per_atom": 0, "magnetic_order": "none"}, "notes_on_the_results": {"notes": ["The bands are r²SCAN's, corrected by a fit to HSE06's own levels at 58 k-points. Near the edges the fit misses a point that is left out of it by about 4 meV, on average.", "The bands have a gap of 2.20 eV, against a gap of 1.25 eV in r²SCAN with spin–orbit coupling.", "Within 0.3 eV of their bottom, the conduction bands have minima at a point near k = (0, 0.22, 0) (2 valleys). Here k is in the reciprocal axes of the conventional cell. Valleys with a barrier of under 15 meV between them count as one."]}, "run_times": {"this_property": ["r²SCAN single point, 2 runs (6 atoms): 5 s (72 k-points) and 9 s (256 k-points) on 4 vCPUs (AMD EPYC).", "r²SCAN single point with band energies, 3 runs (6 atoms, 72 k-points): from 5 s (bands at 26 k-points) to 10 s (bands at 85 k-points) on 4 vCPUs (AMD EPYC), summing to 21 s.", "r²SCAN+SOC single point with band energies, 3 runs (6 atoms, 72 k-points): from 11 s (bands at 58 k-points) to 22 s (bands at 186 k-points) on 16 vCPUs (AMD EPYC), summing to 49 s.", "r²SCAN+SOC single point with band energies, 3 runs (6 atoms, 72 k-points): from 12 s (bands at 4 k-points) to 17 s (bands at 12 k-points) on 4 vCPUs (AMD EPYC), summing to 43 s.", "Gaussian-process model of a hybrid's correction to the bands, 3 runs: 1 to 2 s each on 4 vCPUs (AMD EPYC), summing to 4 s.", "HSE06+SOC single point with band energies, 2 runs (6 atoms, 36 k-points, light settings): 37 s (bands at 26 k-points) and 50 s (bands at 20 k-points) on 16 vCPUs (AMD EPYC).", "BoltzTraP2, band interpolation and Boltzmann transport (6 atoms, 5 bands, 294 irreducible k-points): 5 s on 4 vCPUs (AMD EPYC).", "BoltzTraP2, band interpolation and search for valleys (6 atoms, 5 bands, 294 irreducible k-points): 3 s on 4 vCPUs (AMD EPYC).", "Together these used 42 vCPU-minutes."]}}